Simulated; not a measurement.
{"formula": "Nb9O21(PO4)", "space_group": "I-4", "property": "surface energy and band edges", "of": {"face": "(1 0 1)", "terminations": ["2 O, with O at 0.34 Å and 2 O at 0.51 Å beneath it as cut", "O, with NbO at 0.22 Å, O at 0.47 Å and 2 O at 0.59 Å beneath it as cut"]}, "method": {"name": "r²SCAN on a slab", "program": "dft"}, "notes": ["The cut breaks 7.9 Nb–O (1.91 to 2.04 Å) bonds per nm², for the two new faces together.", "The slab's two sides differ, so its energy and stress are their means, and any pair of numbers is in the order of the terminations.", "The slab is bare and stoichiometric. A learned potential (PET-OMat) chose its cut.", "The remaining notes are on the crystal's structure and ground state.", "The gap in r²SCAN is typically 20 to 30% too narrow, by our tests."], "caution": "Some of these results are doubtful; see the notes after them.", "structure": {"cell": {"a": 15.671, "c": 3.823}, "sites": [["Nb", "2a", 0, 0, 0], ["Nb", "8g", 0.1093, 0.2181, -0.0068], ["Nb", "8g", 0.1131, 0.6709, -0.0036], ["P", "2c", 0, 0.5, 0.25], ["O", "2b", 0, 0, 0.5], ["O", "8g", 0.0106, 0.7198, -0.0097], ["O", "8g", 0.0508, 0.4352, 0.469], ["O", "8g", 0.053, 0.116, -0.0023], ["O", "8g", 0.1128, 0.252, 0.4912], ["O", "8g", 0.1554, 0.3553, -0.0095], ["O", "8g", 0.1753, 0.7799, 0.0175]], "relaxed_in": "r²SCAN", "starting_structure": "a measured one from the Crystallography Open Database", "slab": {"atoms": 175, "thickness_A": 18.6, "surface_cell": {"a": 11.24, "b": 11.24, "gamma": 88.3}}}, "values": {"mean_surface_energy_J_per_m2": null, "ionisation_energy_eV": null, "electron_affinity_eV": null}, "ground_state": {"method": "r²SCAN", "program": "dft", "energy_above_hull_meV_per_atom": 0, "magnetic_order": "none"}, "notes_on_the_results": {"notes": ["As cut, the slab has an electric field inside, from a polar cut or from charge that passes between its sides, and it wasn't relaxed. Another termination of this face needn't have one. Such a field tilts a slab's levels, and makes its energy depend on its thickness. So its figures are unreliable, and none is given as a value."], "on_the_method": {"known_error": "None applies, since it gives no value."}}, "run_times": {"this_property": ["The learned potential PET-OMat, first guess at the structure, which DFT may not use (35 atoms): 13 s on 4 vCPUs (AMD EPYC).", "The learned potential PET-OMat, screening and relaxations of candidate slabs, 7 runs: from 11 s (at most 128 atoms) to 11 min (at most 128 atoms, 7 faces) on 16 vCPUs, summing to 42 min.", "r²SCAN single point, 24 runs: from 16 s (70 atoms, 4 k-points, cell with vacuum) to 13 min (175 atoms, 25 k-points, cell with vacuum) on 16 vCPUs (AMD EPYC), summing to 81 min.", "r²SCAN single point, 5 runs (35 atoms): from 50 s (32 k-points) to 79 s (48 k-points) on 4 vCPUs (AMD EPYC), summing to 5.3 min.", "r²SCAN single point, 2 runs (210 atoms, 25 k-points, cell with vacuum): 9.8 to 10 min each on 32 vCPUs (AMD EPYC).", "r²SCAN relaxation in a fixed cell, 7 runs (cell with vacuum): from 57 s (70 atoms, 10 k-points, 8 steps) to 15 min (175 atoms, 20 k-points, 11 steps) on 16 vCPUs (AMD EPYC), summing to 32 min.", "r²SCAN single point with band energies, 2 runs (cell with vacuum): 2.7 min (105 atoms, 12 k-points, bands at 21 k-points) and 5.0 min (175 atoms, 6 k-points, bands at 15 k-points) on 16 vCPUs (AMD EPYC).", "r²SCAN single point with band energies (35 atoms, 24 k-points, bands at 1 k-point): 30 s on 4 vCPUs (AMD EPYC).", "HSE06 single point with band energies (35 atoms, 24 k-points, bands at 4 k-points): 96 s on 16 vCPUs (AMD EPYC).", "HSE06 single point, 3 runs (cell with vacuum): from 2.0 min (70 atoms, 4 k-points) to 12 min (105 atoms, 6 k-points) on 16 vCPUs (AMD EPYC), summing to 20 min.", "Together these used 60 vCPU-hours.", "These runs were for 10 cuts of its faces together."]}}